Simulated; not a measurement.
{"formula": "AgTaO3", "space_group": "R-3c", "property": "point defect", "of": {"defect": "C on O's site"}, "method": {"name": "r²SCAN supercell at one k-point, searched from several starting structures in PBEsol, relaxed in VASP, given its energies by single points in our DFT code, corrected for its size, and set against HSE06's band edges", "program": "VASP 6.6.1 for the supercells' structures, with our DFT code for their energies, our DFT code for the band edges and the permittivity, and pydefect 0.10.1 for the correction", "known_error": "Twenty-four acceptors' levels were 0.26 eV from measured ones on average, and mostly too deep; formation energies were 0.5 eV off for Schottky and Frenkel pairs, nearly all in halides, and a like calculation of neutral oxygen vacancies was 0.8 eV off. All those tests but the oxygen vacancies' had VASP's energies for the supercells, and not our DFT code's. The cells weren't relaxed again in our DFT code, which would usually change the energies only slightly. A capture's relaxation and emission peak are more sensitive to that."}, "notes": ["The remaining notes are on the crystal's structure and ground state.", "r²SCAN puts Cu's and Ag's filled d levels too high, so such a compound's gap is typically 0.8 to 1.5 eV too narrow, and can close."], "caution": "Some of these results are doubtful; see the notes after them.", "values": {"host_band_gap_eV": 3.37, "stable_charges": [4, -2], "further_charges_may_be_stable": true, "transition_levels": [{"charges": "+4/-2", "above_valence_band_eV": 2.52, "below_conduction_band_eV": 0.85}], "formation_energy_with_fermi_level_at_valence_band_top_eV": {"+4": null, "+2": 6.46, "0": 11.15, "-1": 13.36, "-2": 15.6}, "formation_energy_with_fermi_level_in_mid_gap_eV": null, "growth_for_these_energies": {"chemical_potentials_from_elements_at_0_K_eV": {"C": -3.88, "O": -0.38}, "in_equilibrium_with": ["solid Ag₂Ta₄O₁₁ from the Materials Project", "solid Ag₃O from the Materials Project", "solid Ag₂CO₃ from the Materials Project"]}, "capture_of_a_carrier": {"charge_before": -2, "captures": "hole", "zero_phonon_line_eV": 2.24, "relaxation_energy_eV": 0.65, "mean_phonon_energy_meV": 57, "huang_rhys_factor": null, "classical_barrier_to_nonradiative_capture_eV": null, "emission_peak_if_radiative_eV": 1.59, "emission_width_at_300_K_eV": 0.51}}, "structure": {"cell": {"a": 5.522, "c": 13.763}, "sites": [["Ag", "6a", 0, 0, 0.25], ["Ta", "6b", 0, 0, 0], ["O", "18e", 0.442, 0, 0.25]], "relaxed_in": "r²SCAN", "starting_structure": "a calculated one from the Materials Project"}, "ground_state": {"method": "r²SCAN", "program": "our DFT code", "energy_above_hull_meV_per_atom": 0, "magnetic_order": "none"}, "notes_on_the_results": {"notes": ["Charges from +4 to −2 were calculated, in a supercell of 60 atoms whose images lie 9.6 Å apart. There, at one mean-value k-point, away from Γ, VASP relaxed 25 defect structures with PBEsol, and then, with r²SCAN, the best at each charge that the defect held. A relaxation stops, often at its first step in the second functional, once it is predicted to gain under 4 meV more in the first or 8 meV in the second, and that gain is counted. One that runs out of steps may have up to 50 meV left. The size correction (after Kumagai and Oba) uses a static permittivity taken as over 200. In our DFT code's perturbation theory with r²SCAN a polar vibration is too near zero in frequency to fix the permittivity, and that vibration is taken as real and very soft.", "Aligned by the mean electrostatic potential, HSE06's valence-band top lies 0.84 eV below r²SCAN's, and its conduction-band bottom 0.28 eV above r²SCAN's, whose gap is 2.25 eV with the supercell's settings. These values leave out spin–orbit coupling, which narrows the ground state's gap by 0.06 eV. Unless it is said below, a deep level stays put while those edges move, so its depth changes by that edge's shift.", "The formation energies and levels are from single points in our DFT code with r²SCAN, at the same k-point, on the structures that VASP relaxed: the perfect cell's and the defect's at charges of +4, +3, +2, +1, 0, −1 and −2. The elements' energies are our DFT code's too, as the chemical potentials are. The structures, the spins, the orbitals that decide which states count, the trapped electron's binding and the relaxation that follows a capture are VASP's. So are r²SCAN's own gap and band edges above, and the energy by which the perfect crystal traps a carrier, which therefore compares only roughly with the energies here.", "The level (+4/−2) is where those two charges cross, but the charge +3 may be stable between them, since the search for a trapped electron found only one that has at most a quarter of its orbital on any one atom, and whose depth this method can't give. Such a carrier can still be a small polaron that one atom shares with its neighbours. By r²SCAN or r²SCAN+rVV10, with the self-interaction taken out, most that we examined had over two thirds of their orbital on seven atoms. The charge of −2 may not be stable at all, since the state at a charge of +3 may lie lower.", "At a charge of −2, it has 2 Ta at 1.98 Å and 1 Ag at 2.28 Å, where O had 2 Ta at 1.99 Å and 1 Ag at 2.44 Å. At a charge of +4, it has 2 O at 1.33 Å, where O had 2 Ta at 1.99 Å (of which 2 Ta are now 2.78 to 3.58 Å away), and lies 2.0 Å off the site, and one Ag atom has moved 0.8 Å towards the defect's site.", "By these energies the crystal can't form from O₂ at 1000 K and 1 bar (−1.10 eV for O), so the growth that needs the least of that gas is taken, whether or not it is the best.", "At a charge of −2 the defect can capture a hole from the valence-band top, which frees 2.24 eV. The atoms then move, by 1.7 amu^½ Å in mass-weighted distance, and give 0.65 eV to phonons, so the emission peaks at 1.59 eV. Of that relaxation, 0.33 eV is the correction for the cell's size, mostly for the ions' polarisation beyond it. The motion and its forces are only those within the cell. By the forces that set off that motion, the phonons' mean energy is 57 meV. That makes the band 0.46 eV wide at half its height in the cold, and 0.51 eV at 300 K. The classical barrier to capture and the Huang–Rhys factor are too sensitive to the small forces that were left on the initial structure to be given. Any error in HSE06's gap passes into these energies. This capture is at the level (−1/−2), 2.24 eV above the valence-band top and 1.13 eV below the conduction-band bottom. That isn't among the levels above, since the state at a charge of −1 misses being stable by 0.28 eV where it comes nearest. In that state, with one unpaired electron and 56% of the atoms' spin on one C and two Ag, it has 2 Ta at 2.05 Å and 3 Ag at 2.25 to 2.46 Å, where O had 2 Ta at 1.99 Å and 1 Ag at 2.44 Å. Stiff modes rule the phonons' mean energy, so a Huang–Rhys factor made from it would be a lower bound. The hole is taken from its band's edge, though by this method it first traps itself in this crystal, by 0.57 eV, which would lower the zero-phonon line by as much. In our tests in GaN, this method's emission peaks were 0.15 to 0.9 eV too low.", "A state at a charge of +3 isn't counted, since a carrier might trap itself more deeply. At a charge of +3 the search for a trapped electron found one that is bound, but only 24% of it lies on its leading atom.", "With the Fermi level at the valence-band top, the formation energy is 9.17 eV at a charge of +1. By these runs that charge is never stable.", "No charge more positive than +4 was calculated, though it may reach one, so a level may be missing, and the formation energy too high. At a charge of +4 it has moved so far that it is really an interstitial beside a vacancy. Only the nearest neighbours are listed, so longer bonds may be left out. In such a compound of Ta, HSE06's gap may be too wide as well as too narrow, and the levels' depths err with it. The edges' error also passes into the formation energies of charged states, and of those with a shallow or localised carrier.", "With two or more holes, this defect may have a lower structure than the search found, since the atoms around it can then bond or move in more ways than were tried. So the values that this is likeliest to change aren't given, and the others are for the structures that were found."]}, "run_times": {"this_property": ["Our DFT code, HSE06 single point with band energies (10 atoms, 4×4×4 k-mesh, bands at 2 k-points): 22 s on 16 vCPUs (AMD EPYC).", "Our DFT code, r²SCAN single point with band energies (10 atoms, 196 k-points, bands at 4 k-points): 9 s on 4 vCPUs (AMD EPYC).", "Our DFT code, r²SCAN DFPT Γ-point phonons, permittivity and Born charges with their ground state (10 atoms, 5×5×5 k-mesh, further k-points of its own for the field's response): 20 s on 16 vCPUs (AMD EPYC).", "Our DFT code, r²SCAN DFPT Γ-point phonons with their ground state (10 atoms, 8×8×8 k-mesh): 35 s on 16 vCPUs (AMD EPYC).", "pydefect, finite-size charge corrections, 32 runs: 2 to 3 s each on 4 vCPUs (AMD EPYC), summing to 72 s.", "Our DFT code, r²SCAN single point, 8 runs (60 atoms, 1 k-point): from 14 s (charged cell) to 49 s (spin-polarised) on 4 vCPUs (Intel Xeon), summing to 3.6 min.", "Its runs, timed or not, include those on the perfect crystal, and any on an element, but not those behind its hull of competing phases."]}}